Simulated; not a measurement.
{"formula": "Ca(AsF6)2", "space_group": "I-42d", "property": "band gap under pressure", "method": {"name": "r²SCAN, from cells of slightly less and more volume with the shape and atoms relaxed, at 0 K", "program": "dft", "known_error": "In our tests of r²SCAN on nine mostly stiff crystals without moments, the gap's dE/d ln V was on average 1.0 eV from the measured one and its dE/dP 7 meV per GPa, though a soft crystal's error per GPa can be many times that."}, "notes": ["The remaining notes are on the crystal's structure and ground state.", "The gap of a halide in r²SCAN is typically 25 to 35% too narrow, by our tests."], "caution": "Some of these results are doubtful; see the notes after them.", "values": {"gap_slope_with_pressure_meV_per_GPa": 23.7, "gap_slope_with_log_volume_eV": -0.27, "least_direct_gap_slope_with_log_volume_eV": -0.35, "hydrostatic_bulk_modulus_GPa": 11.3}, "structure": {"cell": {"a": 7.779, "c": 15.618}, "sites": [["Ca", "4a", 0, 0, 0], ["As", "8c", 0, 0, 0.2197], ["F", "16e", 0.0413, 0.1459, 0.8643], ["F", "16e", 0.0454, 0.1538, 0.7069], ["F", "16e", 0.063, 0.2186, 0.2165]], "relaxed_in": "r²SCAN", "starting_structure": "a guess, made by putting other elements into another crystal's structure, and relaxing or resizing it with learned potentials"}, "ground_state": {"method": "r²SCAN", "program": "dft", "energy_above_hull_meV_per_atom": 0, "band_gap_eV": 6.63, "magnetic_order": "none"}, "notes_on_the_results": {"notes": ["With 2% less and more volume (steps of 0.02 in ln V), and the shape and atoms relaxed, the pressure changes by +0.25 and −0.20 GPa, which is a bulk modulus of 11.3 GPa. Each 1% of volume changes a by 0.35% and c by 0.30%.", "The r²SCAN gap changes by +6 meV when squeezed and by −5 meV when stretched, so dE/d ln V is −0.27 eV and dE/dP is 23.7 meV per GPa.", "The least direct gap changes by +8 meV when squeezed and by −7 meV when stretched, so its dE/d ln V is −0.35 eV and its dE/dP is 31.5 meV per GPa.", "Its elastic constants didn't settle whether the structure is mechanically stable, and these results are for it with its symmetry kept.", "A slope of under 1 eV in the volume is within the method's error, so even its sign is unsure.", "The remaining notes are on the crystal's structure and ground state.", "Learned potentials relaxed some other structures of this formula and put them higher, and DFT didn't calculate them, so one may still be lower."]}, "run_times": {"this_property": ["r²SCAN relaxation in a fixed cell, 5 runs (30 atoms, 75 k-points): from 19 s (2 steps) to 32 s (5 steps) on 16 vCPUs (AMD EPYC), summing to 2.1 min.", "r²SCAN single point with band energies, 3 runs (30 atoms): from 12 s (16 k-points, bands at 21 k-points) to 18 s (3×3×3 k-mesh, bands at 32 k-points) on 16 vCPUs (AMD EPYC), summing to 44 s.", "Together these used 46 vCPU-minutes."]}}